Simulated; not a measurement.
{"formula": "Ni2SbTe", "space_group": "P-3m1", "property": "Bader charges", "method": {"name": "r²SCAN+rVV10, with Bader's analysis of the density", "program": "our DFT code", "known_error": "In our tests on over 100 crystals, our DFT code's and VASP's mean charges of an element differed by 0.01 e in the median, and by about 0.3 e at most, in perchlorates, where our DFT code's match a calculation with all the electrons."}, "notes": ["Sites are numbered by element in the order of the structure's list, and are given only where an element's atoms differ by 0.05 e or more.", "A Bader charge is not an oxidation state: in a salt it's usually smaller, and in an alloy it also counts how the atoms share the space.", "Our own script averages the atoms' charges, and gives any maximum of the density on a bond between two like atoms of a non-metal or metalloid to those atoms.", "Electrons between the atoms, as in an electride, count as an atom's unless the density has a maximum there.", "The values leave out spin–orbit coupling."], "caution": "The crystal's structure or ground state is in some doubt; see the notes after the results.", "values": {"mean_charges_e": {"Ni": -0.13, "Sb": 0.34, "Te": -0.07}, "charges_of_unlike_sites_e": {"Ni1": -0.21, "Ni2": -0.05}, "mean_basin_volumes_Å3": {"Ni": 12.6, "Sb": 19.9, "Te": 30.7}}, "structure": {"cell": {"a": 3.803, "c": 12.106}, "sites": [["Ni", "2d", "1/3", "2/3", 0.0459], ["Ni", "2d", "1/3", "2/3", 0.2624], ["Sb", "2c", 0, 0, 0.1421], ["Te", "2d", "1/3", "2/3", 0.6329]], "relaxed_in": "r²SCAN+rVV10", "starting_structure": "a calculated one from the Alexandria database"}, "ground_state": {"method": "r²SCAN+rVV10", "program": "our DFT code", "energy_above_hull_meV_per_atom": 95, "magnetic_order": "none"}, "notes_on_the_results": {"notes": ["The remaining notes are on the crystal's structure and ground state.", "Another structure of this formula, one from the Materials Project in space group P-6m2, lies 62 meV per atom below the crystal."]}, "run_times": {"this_property": ["Our DFT code, r²SCAN+rVV10 single point with Bader charges (8 atoms, 676 k-points): 55 s on 4 vCPUs (Intel Xeon)."]}}